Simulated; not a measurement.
{"formula": "Zn2SiO5", "space_group": "Imm2", "property": "lattice thermal conductivity", "of": {"temperature_K": 300}, "method": {"name": "the phonons' Boltzmann equation with three-phonon, four-phonon and isotope scattering, and wave-like tunnelling between branches, on forces from r²SCAN", "program": "The DFT code, phono3py 4.13 and FourPhonon 1.3, with our own scripts for the force constants", "known_error": "In our test of r²SCAN near 300 K on 44 crystals that are bonded in three dimensions, it lay typically 13% above single crystals' measured values and 50% above polycrystals', and one in ten was off by a factor of 2."}, "notes": ["The crystal is taken as perfectly ordered, and any mixing of its elements on one kind of site, as in a solid solution, would usually lower the conductivity, and greatly if their masses differ widely.", "The conductivity is a mean over directions, for the perfect lattice as it is at 0 K, whether or not that survives to this temperature.", "The force constants were fitted to the forces in 86 randomly displaced supercells, with Born charges found by perturbation theory with r²SCAN.", "The strongest bonds set the cubic forces' share, which says little of a loosely held atom.", "The carriers' medians are weighted by the heat that each mode carries, and that of the free path needn't be the product of the other two. These medians follow whichever modes still carry the heat, so more scattering can raise them.", "Branches are counted from the lowest at each wavevector.", "The phonons' mesh has 450 wavevectors, and a listed mode's share of the heat is that of all its equivalent wavevectors together. The modes nearest Γ also stand for the longer waves that the mesh misses, so their shares, and those of the lowest frequencies, depend on the mesh. The four-phonon rates are sampled at random, so the lifetime and share of a mode that is scattered mostly that way can be far off.", "Tunnelling between branches is in the conductivity, and is left out of the shares of the heat and of the medians.", "The grains' walls are taken to scatter every phonon. The values by axis within one grain have the bulk crystal's tunnelling.", "An element's sites are numbered in the order in which the structure lists them.", "Wavevectors q are in the reciprocal axes of the conventional cell. After ≡ comes the shortest equivalent one.", "The remaining notes are on the crystal's structure and ground state.", "The gap in r²SCAN is typically 20 to 30% too narrow, by our tests."], "structure": {"cell": {"a": 7.686, "b": 11.125, "c": 5.078}, "sites": [["Zn", "8e", 0.2222, 0.1541, 0], ["Si", "4d", 0, 0.1376, 0.488], ["O", "2a", 0, 0, 0.3782], ["O", "2b", 0, 0.5, 0.629], ["O", "4c", 0.3471, 0, 0.9613], ["O", "4d", 0, 0.1431, 0.8072], ["O", "8e", 0.1733, 0.1996, 0.3665]], "relaxed_in": "r²SCAN", "starting_structure": "a calculated one from the Alexandria database"}, "values": {"conductivity_W_per_m_K": 6.9, "conductivity_by_axis_W_per_m_K": {"a": 7.4, "b": 5.9, "c": 7.6}, "isotopically_pure_conductivity_W_per_m_K": 7.0, "conductivity_in_100_nm_grains_W_per_m_K": 3.6, "conductivity_by_axis_within_one_100_nm_grain_W_per_m_K": {"a": 3.7, "b": 3.4, "c": 3.8}, "frequency_below_which_heat_is_carried_in_100_nm_grains_cm-1": {"50%": 61, "90%": 132}, "percent_of_heat_by_the_lowest_three_branches_in_100_nm_grains": 75, "lattice_thermal_diffusivity_mm2_per_s": 3.2, "isochoric_heat_capacity_MJ_per_m3_K": 2.15, "heat_carriers": {"median_free_path_nm": 88, "median_speed_km_per_s": 2.9, "median_lifetime_ps": 28, "percent_of_heat_capacity_that_carries_half_the_heat": 0.55}, "frequency_below_which_heat_is_carried_cm-1": {"50%": 47, "90%": 96}, "percent_of_heat_by_frequency_cm-1": {"0 to 40": 37, "40 to 60": 31, "60 to 80": 15, "80 to 100": 8, "100 to 120": 3, "120 to 140": 1, "over 140": 5}, "percent_of_heat_by_branch": {"1": 32, "2": 38, "3": 16, "4": 3, "5": 3, "6": 1, "7 to 48": 6}, "modes_that_carry_the_most_heat": [{"branch": 2, "at": "q = (0, 0, 1/9)", "equivalent_wavevectors": 2, "frequency_cm-1": 23, "speed_km_per_s": 3.1, "lifetime_ps": 160, "percent_of_heat": 3.6}, {"branch": 2, "at": "q = (1/5, 0, 1/9)", "equivalent_wavevectors": 4, "frequency_cm-1": 35, "speed_km_per_s": 3.2, "lifetime_ps": 78, "percent_of_heat": 3.4}, {"branch": 2, "at": "q = (1/5, 1/5, 1/9)", "equivalent_wavevectors": 8, "frequency_cm-1": 42, "speed_km_per_s": 3.2, "lifetime_ps": 43, "percent_of_heat": 3.4}, {"branch": 2, "at": "q = (1/5, 0, 0)", "equivalent_wavevectors": 2, "frequency_cm-1": 29, "speed_km_per_s": 3.3, "lifetime_ps": 110, "percent_of_heat": 3.3}, {"branch": 2, "at": "q = (0, 1/5, 1/9)", "equivalent_wavevectors": 4, "frequency_cm-1": 35, "speed_km_per_s": 3.6, "lifetime_ps": 60, "percent_of_heat": 2.9}, {"branch": 1, "at": "q = (0, 1/5, 1/9)", "equivalent_wavevectors": 4, "frequency_cm-1": 29, "speed_km_per_s": 2.9, "lifetime_ps": 88, "percent_of_heat": 2.9}, {"branch": 2, "at": "q = (1/5, 1/5, 0)", "equivalent_wavevectors": 4, "frequency_cm-1": 34, "speed_km_per_s": 3.0, "lifetime_ps": 71, "percent_of_heat": 2.9}, {"branch": 3, "at": "q = (0, 0, 1/9)", "equivalent_wavevectors": 2, "frequency_cm-1": 46, "speed_km_per_s": 6.0, "lifetime_ps": 33, "percent_of_heat": 2.8}], "heat_capacity_weighted_anharmonic_linewidth_percent_of_frequency": 2.2, "cubic_forces_at_classical_thermal_displacements_percent_of_harmonic": 16, "four_phonon_percent_of_heat_carrying_phonons_scattering": 17, "tunnelling_percent_of_conductivity": 4}, "ground_state": {"method": "r²SCAN", "program": "dft", "energy_above_hull_meV_per_atom": 115, "magnetic_order": "none"}, "notes_on_the_results": {"notes": ["The conductivity would be 23% higher without four-phonon scattering, and unchanged in the relaxation-time approximation.", "Our own correction for the longest sound waves, which phono3py's mesh samples poorly, gives 18% of the conductivity.", "Tunnelling isn't calculated again for the mean values without four-phonon scattering, with one isotope of each element and in grains, but is held at 0.26 W/(m K).", "By the fitted force constants, the lowest optical mode at Γ is 103 cm⁻¹, with 58% of its kinetic energy on Zn and 40% on O (15% on O3 and 14% on O5); and the lowest mode of the waves that double the cell, at the zone-boundary point q = (0, 0, 1) ≡ (0, 1, 0), is 52 cm⁻¹, moving the atoms mostly along c, with 68% of its kinetic energy on Zn and 23% on O (14% on O5).", "A separate calculation of its harmonic spectrum, by frozen waves, found no imaginary mode at its own wavevectors."]}, "run_times": {"this_property": ["Drawing of randomly displaced supercells: 3 s on 4 vCPUs (AMD EPYC).", "r²SCAN single point, 56 runs: from 9 s (80 atoms, 4 k-points) to 30 s (80 atoms, 6 k-points) on 16 vCPUs, summing to 11 min.", "r²SCAN single point, 34 runs: from 14 s (48 atoms, 6 k-points) to 30 s (48 atoms, 2×2×2 k-mesh) on 4 vCPUs (AMD EPYC), summing to 13 min.", "r²SCAN DFPT permittivity and Born charges with their ground state (16 atoms, 72 k-points, further k-points of its own for the field's response): 15 s on 16 vCPUs (AMD EPYC).", "phono3py and FourPhonon, phonon Boltzmann transport with three-phonon scattering and randomly sampled four-phonon processes, after a fit of force constants to given forces (16 atoms, 450 three-phonon q-points): 4.2 min on 16 vCPUs (AMD EPYC).", "Together these used 5.1 vCPU-hours."]}}